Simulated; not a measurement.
{"property": "capture of carriers at a defect's level", "host": "α-quartz SiO₂", "formula": "SiO2", "space_group": "P3_221", "defect": "S on a site of O next to Zr on a site of Si", "symbol": "S_O–Zr_Si", "level": "(+3/+2)", "method": "Every value is calculated by DFT, and not measured, in our plane-wave PAW DFT code. Each is under its method's name: the screened hybrid HSE06; DD-r²SCAN, which is r²SCAN with a share of 1/ε∞ = 0.417 of unscreened exact exchange; the middle-range hybrid HISS; or plain r²SCAN, whose gap is too narrow. The cell has 144 sites, on r²SCAN's lattice, with one mean-value k-point and smooth cutoffs centred on 510 eV (HSE06 and HISS) and 540 eV (DD-r²SCAN and r²SCAN). Each charge's start came from a search of many sites, shapes and spins in r²SCAN and HSE06, on an earlier build. HSE06 relaxed those starts. To find two states that a downhill path joins, one charge's structure is then given the other charge and relaxed. Each method relaxed both states at those spins, and followed each along the line through the minima, with closed shells kept unpolarised. Lower electronic states were searched for at both minima's structures, and not at the other points. The points take a looser SCF tolerance than the default, which moved a test's energy by under 0.2 meV. Where the carrier leaves its orbital on the defect, the difference of the two curves is extended as a straight line. Levels have Kumagai and Oba's correction (Phys. Rev. B 89, 195205), and count from that method's own band edges. The ions beyond the cell are added, as a second vibration that a point charge displaces, to the relaxation energies, Huang–Rhys factors, light, barriers and cross-sections. Cross-sections follow Alkauskas, Yan and Van de Walle (Phys. Rev. B 90, 075202), on each method's anharmonic curves. All take HSE06's electron–phonon coupling with the bands within 26 meV of the edge, uncorrected for the cell's charge, and a point charge's Sommerfeld factor at HSE06's harmonic mean mass. That analysis is by our own code. There is no spin–orbit coupling, dispersion term, vibrational entropy or narrowing of the gap by vibrations.", "lab_check": {"result": "This kind missed most of the marks that were set before it was compared with measurements. Only its levels passed. The figures are HSE06's, mostly for Si, Ge and GaN, and no gate oxide or silicon nitride was checked.", "levels": "Passed in HSE06 and DD-r²SCAN, and missed in the other two. 55 of 57 were found, and missed by 0.13 eV on average (10% of the gap), and by up to 0.67. DD-r²SCAN's missed by 0.13, HISS's by 0.18 and r²SCAN's by 0.28. Differences within a host missed by 0.14 eV, which is 90% of their mean size, though those over 0.2 eV had the right sign in 93% of pairs. The only three in oxides (Ga₂O₃ and ZnO) were all about 0.4 eV too shallow (34 to 71% of their depth). HSE06's gaps of GaN and AlN are 8% too narrow, and the other hybrids' 5 to 16% too wide. Oxides' gaps may be further off.", "relaxation_energies": "Missed. 20 were too large by 0.17 eV on average (53% of the measured mean), as an offset and not a factor, and the other hybrids' were larger still. In GaN about 0.07 eV of that comes from how the measured ones are defined. Changes within a host were good to 28%, and those over 0.1 eV had the right sign in 96% of pairs. Ten phonon energies were 37% too low, largely as they leave out the ions beyond the cell.", "light": "Missed. All 16 energies were too low, by 0.45 eV on average (17%; DD-r²SCAN's missed by 12% and HISS's by 11%) and by up to 1.3 in ZnO, though changes over 0.2 eV within a host all had the right sign. Ten widths in GaN were within 11% on average, but their order was unreliable.", "cross_sections": "Missed badly. 30 of 44 got a value. The 16 that release under three times their relaxation energy were off by a median factor of 10, and by up to 10⁵. The other 14 were off by a median factor of about 6,000, and by up to 10¹⁰ or more, nearly all too low, as were all 7 at attractive centres.", "barriers": "Missed. The cross-sections' own had a value for only 11, which missed by 0.02 eV on average, or as much as their size. Of the 16 classical barriers on the curves, 8 were under 0.1 eV, and the rest were 0.12 to 2.3 eV. So a high barrier or a small cross-section here doesn't show that the real capture is slow."}, "known_error": "A random sample, of 69 levels of 25 defects, was repeated in HSE06 in a cell about twice as large, at one k-point. In gaps over 2 eV the levels moved by 0.3% of the gap on average, the relaxation energies by 1.5% of their mean and the barriers by 5% of theirs. In narrower gaps those were 1.3%, 7% and 27%, the last mostly in a few cases. Cross-sections typically moved under twofold, but at worst by over 10⁵ (in Ge). By the later, fuller set of those repeats, about one in nine distances between the minima, and one in seven Huang–Rhys factors, moved by 10% or more. Searching 26 crossings in all coordinates changed their barriers by about 20% of their mean, and lowered 5 by over 0.1 eV. In a small cell, VASP's HSE06 repeated 172 sums of the two relaxation energies to 0.3% of their mean in the wider gaps, and to 0.5% in the narrower. In one more it ended in another electronic state, and was 55% higher. A barrier that rests on an extended curve is rough. Searching 61 defects again, with three times the random moves, found a lower state at 7 of their 183 stable charges (4%).", "definitions": "Q is the mass-weighted distance along the straight line from the higher charge's minimum (x = 0) to the lower's (x = 1). A charge's relaxation energy is its energy at the other's structure above its own minimum. Its phonon energy is from the cell's curvature along Q about that minimum, and its Huang–Rhys factor counts the phonons in its relaxation. A barrier on the curves is the least classical energy at which the two states meet, with the carrier at its band's edge. Tunnelling or a crossing off the line can make a real activation energy far lower, and a repulsive centre's field adds to it. Marcus's is (released − λ)²/4λ, for the mean relaxation energy λ, where the two are within twofold. A capture is inverted if it releases more than the final charge's relaxation energy. Light's energies are vertical ones, between the level and that band's edge. They're given where they lie in the gap and both charges keep the carrier on the defect, and don't show that it glows. A width is at half height, for a Gaussian. It takes one vibration along the line for all those in the cell, and so is narrower than they would give wherever soft and stiff ones both take part. A cross-section is for direct capture by many phonons alone, into one final structure, and is the coefficient over √(3kT/m), with the density-of-states mass. It leaves out capture through excited or hydrogen-like states, other vibrations, Auger capture and light, so a real one can be far larger. The carrier is taken to be in its band, though many oxides trap holes by themselves. A host's atom between the sites, with an empty site beside it, has sometimes just swung aside by about 1 Å, with its bonds whole. A small v is a vacancy.", "notes_with_values_in_HSE06_unless_they_name_another_method": ["Some of these results are doubtful; see the notes after them."], "band_gap_eV": {"HSE06": 7.82, "DD-r²SCAN": 10.58, "HISS": 8.97, "r²SCAN": 6.61}, "level_above_valence_band_eV": {"HSE06": 0.05, "DD-r²SCAN": 1.5, "HISS": 0.5, "r²SCAN": -0.67}, "distance_between_the_minima_u½Å": {"HSE06": 3.23, "DD-r²SCAN": 2.87, "HISS": 2.92, "r²SCAN": 3.31}, "longest_move_of_an_atom_Å": {"HSE06": 0.35, "DD-r²SCAN": 0.26, "HISS": 0.28, "r²SCAN": 0.37}, "part_of_each_relaxation_energy_from_ions_beyond_the_cell_eV": 0.33, "states": [{"charge": 3, "net_spin_μB": 1, "structure_in_HSE06": "One S lies between the sites, with 1 O at 1.66 Å, 1 Si at 2.27 Å and 1 Zr at 3.14 Å. One Zr lies between the sites, with 6 O at 1.87 to 2.48 Å and 1 S at 3.14 Å. A 4-fold site of Si is empty, 1.61 Å from the S and 1.78 Å from the Zr. A 2-fold site of O is empty, 1.36 Å from the S and 3.35 Å from the Zr. The two empty sites are 1.62 Å apart. Those two atoms are 3.14 Å apart.", "relaxation_energy_eV": {"HSE06": 1.15, "DD-r²SCAN": 1.25, "HISS": 1.23, "r²SCAN": 0.86}, "phonon_energy_meV": {"HSE06": 28, "DD-r²SCAN": 31, "HISS": 30, "r²SCAN": 25}, "Huang_Rhys_factor": {"HSE06": 32.0, "DD-r²SCAN": 32.0, "HISS": 32.0, "r²SCAN": 24.0}}, {"charge": 2, "net_spin_μB": 0, "structure_in_HSE06": "One S lies between the sites, with 1 O at 1.76 Å, 1 Si at 2.15 Å and 1 Zr at 3.01 Å. One Zr lies between the sites, with 6 O at 1.87 to 2.52 Å and 1 S at 3.01 Å. A 4-fold site of Si is empty, 1.42 Å from the S and 1.72 Å from the Zr. A 2-fold site of O is empty, 1.03 Å from the S and 3.30 Å from the Zr. The two empty sites are 1.62 Å apart. Those two atoms are 3.01 Å apart.", "relaxation_energy_eV": {"HSE06": 1.46, "DD-r²SCAN": 1.43, "HISS": 1.43, "r²SCAN": 1.38}, "phonon_energy_meV": {"HSE06": 30, "DD-r²SCAN": 33, "HISS": 33, "r²SCAN": 28}, "Huang_Rhys_factor": {"HSE06": 41.0, "DD-r²SCAN": 35.0, "HISS": 36.0, "r²SCAN": 40.0}}], "electron_capture": {"reaction": "S_O–Zr_Si(+3) + e⁻ → S_O–Zr_Si(+2)", "centre": "attractive", "energy_released_eV": {"HSE06": 7.77, "DD-r²SCAN": 9.09, "HISS": 8.47, "r²SCAN": 7.28}, "barrier_rests_on_an_extended_curve_in": "HSE06, DD-r²SCAN, HISS and r²SCAN", "barrier_on_the_curves_eV": {"HSE06": "over 2.5", "DD-r²SCAN": "over 2.5", "HISS": "over 2.5", "r²SCAN": "over 2.5"}, "Marcus's_barrier_eV": {"HSE06": "over 2.5", "DD-r²SCAN": "over 2.5", "HISS": "over 2.5", "r²SCAN": "over 2.5"}, "emitted_light_eV": {"HSE06": 6.31, "DD-r²SCAN": 7.66, "HISS": 7.04, "r²SCAN": 5.9}, "its_width_at_0_K_eV": {"HSE06": 0.66, "DD-r²SCAN": 0.66, "HISS": 0.66, "r²SCAN": 0.64}, "absorbed_light_that_frees_the_carrier_eV": {"DD-r²SCAN": 10.34}, "doubts_on_the_cross_section": "In HSE06 the capture releases over three times its relaxation energy, where one vibration gives far too little, and other routes usually take over. An attractive centre often captures much faster through its hydrogen-like states.", "direct_multiphonon_cross_section_at_300_K_cm²": {"HSE06": "under 1e-24", "DD-r²SCAN": "under 1e-24", "HISS": "under 1e-24", "r²SCAN": "under 1e-24"}, "in_HSE06": {"coupling_eV_per_u½Å": 0.027, "coupling_taken_at": "S_O–Zr_Si(+2)", "Sommerfeld_factor_at_300_K": 76.0}}, "hole_capture": {"reaction": "S_O–Zr_Si(+2) + h⁺ → S_O–Zr_Si(+3)", "centre": "repulsive", "energy_released_eV": {"HSE06": 0.05, "DD-r²SCAN": 1.5, "HISS": 0.5, "r²SCAN": -0.67}, "barrier_on_the_curves_eV": {"DD-r²SCAN": 0.01}, "Marcus's_barrier_eV": {"HSE06": 0.3, "DD-r²SCAN": 0.0, "HISS": 0.13, "r²SCAN": 0.72}, "emitted_light_eV": {"DD-r²SCAN": 0.24}, "absorbed_light_that_frees_the_carrier_eV": {"HSE06": 1.51, "DD-r²SCAN": 2.92, "HISS": 1.94, "r²SCAN": 0.7}, "doubts_on_the_cross_section": "A point charge overstates the repulsion of so heavy or weakly screened a carrier.", "direct_multiphonon_cross_section_at_300_K_cm²": {"HSE06": "under 1e-24", "HISS": "under 1e-24", "r²SCAN": "under 1e-24"}, "in_HSE06": {"coupling_eV_per_u½Å": 0.022, "coupling_taken_at": "S_O–Zr_Si(+2)", "Sommerfeld_factor_at_300_K": 9.7e-17}}, "agreement_between_methods": {"the_level_lies": {"in the gap's lower half": "HSE06, DD-r²SCAN and HISS", "outside the gap": "r²SCAN"}, "the_lower_barrier_on_the_curves_is": {"the hole's": "HSE06, DD-r²SCAN, HISS and r²SCAN"}, "the_electron's_capture_is": {"inverted": "HSE06, DD-r²SCAN, HISS and r²SCAN"}, "the_hole's_capture_is": {"not inverted": "HSE06, HISS and r²SCAN", "inverted": "DD-r²SCAN"}, "range_of_λ_among_the_hybrids_as_percent_of_its_mean": 2}, "atoms_in_HSE06": {"orbital_that_takes_the_carrier": "By Löwdin's projections at x = 0.5 and one k-point, which can make like atoms differ, it has 72% on S1 (mostly p) and 10% on O5 (mostly p), and 1% on the half of the atoms that is furthest from the defect.", "columns": "atom | place at x = 0, in Å from the defect's middle | move to x = 1, in Å | moments at x = 0 and 1, in μB | Bader charges likewise", "nearest_atoms": ["S1 | -1.17 -0.48 -0.11 | 0.22 -0.03 0.27 | 0.66 0.00 | 0.54 -0.12", "Zr1 | 1.43 1.03 -0.99 | -0.03 -0.07 0.00 | 0.01 0.00 | 2.71 2.71", "O1 | -0.73 1.07 -0.47 | 0.06 0.04 0.01 | 0.06 0.00 | -1.39 -1.38", "O2 | 1.99 0.39 0.67 | 0.13 -0.04 -0.04 | 0.01 0.00 | -1.40 -1.42", "O3 | 0.93 -0.72 -1.63 | 0.03 0.00 -0.13 | 0.05 0.00 | -1.41 -1.43", "Si1 | -2.41 -0.17 1.77 | 0.01 0.06 -0.07 | 0.02 0.00 | 3.24 3.24", "O4 | 2.88 2.80 -1.12 | -0.02 -0.03 0.01 | 0.00 0.00 | -1.64 -1.65", "O5 | -3.38 0.53 0.71 | -0.12 0.13 0.13 | 0.13 0.00 | -1.59 -1.67", "Si2 | -1.41 2.02 -1.81 | 0.01 -0.04 0.07 | 0.01 0.00 | 3.32 3.32"]}, "curves_in_HSE06": {"columns": "x | Q in u½Å | the cell's energy in eV above its own minimum, of S_O–Zr_Si(+3) | of S_O–Zr_Si(+2). Brackets mark a point that the curve leaves out, as one charge's electrons are changing their state there or before it, and a dash one that wasn't obtained.", "points": ["-1.54 | -4.98 | 2.606 | (6.822)", "-1.15 | -3.71 | 1.409 | 5.003", "-0.77 | -2.48 | 0.611 | 3.461", "-0.39 | -1.26 | 0.153 | 2.173", "0.00 | 0.00 | 0.000 | 1.130", "0.25 | 0.81 | 0.058 | 0.635", "0.50 | 1.62 | 0.225 | 0.281", "0.75 | 2.42 | 0.486 | 0.070", "1.00 | 3.23 | 0.822 | 0.000", "1.35 | 4.37 | (1.361) | 0.136", "1.75 | 5.64 | (1.999) | 0.591", "2.16 | 6.97 | – | 1.388", "2.60 | 8.41 | – | 2.587"]}, "host_crystal": {"primitive_cell_Å": ["4.9192 0.0000 0.0000", "-2.4596 4.2602 0.0000", "0.0000 0.0000 5.4160"], "supercell_matrix": [[-2, 1, 0], [-2, -3, 0], [2, 1, 2]], "nearest_image_Å": 13, "means_over_directions_in_r²SCAN": {"optical_permittivity": 2.4, "static_permittivity": 4.5, "mean_longitudinal_optical_phonon_meV": 124}, "masses_of_one_band_and_valley_in_HSE06": {"electron": {"density_of_states": 0.49, "harmonic_mean": 0.49}, "hole": {"density_of_states": 4.2, "harmonic_mean": 3.0}}}, "notes_on_the_results": {"notes_with_values_in_HSE06_unless_they_name_another_method": ["This S_O–Zr_Si(+3) lies 0.46 eV above the lowest that was found at that charge, and so is metastable. The level between the two charges' lowest states is at 0.51 eV from the valence band's edge.", "In S_O–Zr_Si(+3), S has left its site.", "In S_O–Zr_Si(+3), Zr has left its site.", "In S_O–Zr_Si(+2), S has left its site.", "In S_O–Zr_Si(+2), Zr has left its site.", "In HSE06, DD-r²SCAN, HISS and r²SCAN the charge correction of S_O–Zr_Si(+3) is large or fits poorly, so the level is less sure.", "In r²SCAN the level lies outside the gap, so one of the two charges would give up its carrier to a band.", "In r²SCAN the relaxation energy of S_O–Zr_Si(+3) is from a calculated point that the curves leave out, where the carrier has partly spread. The extended curve passes above it, at 1.09 eV, since the spreading lowers that point and the extension can overshoot.", "A level that involves a strongly relaxed state can depend on the cell. "]}, "run_times": ["HSE06 relaxation and search for lower electronic states in our DFT code, 4 runs (144 atoms): 20 to 29 s each on one H100.", "HSE06 in our DFT code: both charges' relaxations, the points of both curves, and the searches for lower electronic states (144 atoms): 128 s on one H100.", "HSE06 relaxation of the perfect supercell, and band edges in the primitive cell, in our DFT code (144 atoms): 15 s on one H200.", "HSE06 electron–phonon couplings with the band edges in our DFT code (144 atoms): 121 s on one H100.", "DD-r²SCAN in our DFT code: both charges' relaxations, the points of both curves, and the searches for lower electronic states (144 atoms): 196 s on one H100.", "DD-r²SCAN relaxation of the perfect supercell, and band edges in the primitive cell, in our DFT code (144 atoms): 14 s on one H200.", "HISS in our DFT code: both charges' relaxations, the points of both curves, and the searches for lower electronic states (144 atoms): 186 s on one H100.", "HISS relaxation of the perfect supercell, and band edges in the primitive cell, in our DFT code (144 atoms): 24 s on one H200.", "r²SCAN in our DFT code: both charges' relaxations, the points of both curves, and the searches for lower electronic states (144 atoms): 681 s on 32 vCPUs (AMD EPYC 9755).", "r²SCAN relaxation of the perfect supercell, and band edges in the primitive cell, in our DFT code (144 atoms): 10 s on 32 vCPUs (AMD EPYC)."]}